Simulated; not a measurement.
{"formula": "ZrTi3Ru2", "space_group": "P4/mmm", "property": "Bader charges", "method": {"name": "r²SCAN, with Bader's analysis of the density", "program": "our DFT code", "known_error": "In our tests on over 100 crystals, our DFT code's and VASP's mean charges of an element differed by 0.01 e in the median, and by about 0.3 e at most, in perchlorates, where our DFT code's match a calculation with all the electrons."}, "notes": ["Sites are numbered by element in the order of the structure's list, and are given only where an element's atoms differ by 0.05 e or more.", "A Bader charge is not an oxidation state: in a salt it's usually smaller, and in an alloy it also counts how the atoms share the space.", "Our own script averages the atoms' charges, and gives any maximum of the density on a bond between two like atoms of a non-metal or metalloid to those atoms.", "Electrons between the atoms, as in an electride, count as an atom's unless the density has a maximum there."], "structure": {"cell": {"a": 3.09, "c": 10.153}, "sites": [["Zr", "1a", 0, 0, 0], ["Ti", "1d", 0.5, 0.5, 0.5], ["Ti", "2h", 0.5, 0.5, 0.202], ["Ru", "2g", 0, 0, 0.3487]], "relaxed_in": "r²SCAN", "starting_structure": "a calculated one from the Alexandria database"}, "values": {"mean_charges_e": {"Zr": 0.0, "Ti": 1.08, "Ru": -1.62}, "charges_of_unlike_sites_e": {"Ti1": 1.44, "Ti2": 0.9}, "mean_basin_volumes_Å3": {"Zr": 21.0, "Ti": 11.3, "Ru": 21.0}}, "ground_state": {"method": "r²SCAN", "program": "our DFT code", "energy_above_hull_meV_per_atom": 43, "magnetic_order": "none"}, "run_times": {"this_property": ["Our DFT code, r²SCAN single point with Bader charges (6 atoms, 968 k-points): 16 s on 4 vCPUs (AMD EPYC)."]}}